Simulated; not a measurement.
{"formula": "Ti2CrAg", "space_group": "P4/mmm", "property": "magnetocrystalline anisotropy and orbital moments", "method": {"name": "r²SCAN with spin–orbit coupling, in the projected form, by second variation, summed by tetrahedra", "program": "dft", "known_error": "On 20 ferromagnetic metals in our tests, given their measured structures and orders, it had the measured easy direction for 16 and the anisotropy constant within a factor of two for 10, but another order can reverse its sign. r²SCAN has no unique form for spins that can tilt. On 60 random magnets with small cells, in the DFT code but with smearing, older PAW data and coarser k-meshes, the spin–orbit part in its multicollinear form, which we trust less, differed from the projected form's by a median of 21%, and had the other sign for 6. In the projected form, second variation came within 10% of self-consistent runs for 56 of the 58 of those that had both."}, "notes": ["The anisotropy is for 0 K, and includes the dipolar energy. We haven't tested the orbital moments against measurements.", "The remaining notes are on the crystal's structure and ground state.", "r²SCAN puts the magnetic metals Cr, Fe and Co too low in energy beside many of their compounds, so one that has been made can seem unstable, most of all where that element is among its competing phases.", "r²SCAN can give a metal moments that are too large, or that the real one lacks, and can choose the wrong order."], "values": {"anisotropy_constant_MJ_per_m3": -0.073, "anisotropy_energy_meV_per_magnetic_atom": -0.029, "easy_plane_at_right_angles_to": "c", "direction_is_clear_of_the_k_point_error": true, "spin_magnetisation_T": 0.17, "orbital_moments_μB": {"spins along c": {"Ti": -0.006, "Cr": -0.017}, "spins along a": {"Ti": -0.006, "Cr": -0.014}}}, "structure": {"cell": {"a": 2.949, "c": 7.401}, "sites": [["Ti", "2g", 0, 0, 0.2239], ["Cr", "1c", 0.5, 0.5, 0], ["Ag", "1d", 0.5, 0.5, 0.5]], "relaxed_in": "r²SCAN", "starting_structure": "a calculated one from the Alexandria database"}, "ground_state": {"method": "r²SCAN", "program": "dft", "energy_above_hull_meV_per_atom": 76, "magnetic_order": "ferrimagnetic"}, "notes_on_the_results": {"notes": ["Spin–orbit coupling is added to the collinear state by second variation. In r²SCAN the spin moments within atomic spheres are Ti −0.59, Cr 2.35 μB. The magnetic atoms are taken to be those of Cr.", "The spins lie in the plane at right angles to c. Along c they cost 0.0294 meV per magnetic atom more, so K = −0.073 MJ/m³, to within about 0.026 from the k-points and how they are summed.", "In meV per magnetic atom, the energy along a less that along c is made of +0.036 from spin–orbit coupling in second variation with smearing, −0.003 from removing the smearing and −0.063 from the dipolar fields between the atoms (without a sample's shape). Half the change in each element's spin–orbit energy is Ti −0.001, Cr +0.018, Ag +0.020. That splits what two elements cause together equally between them, and would add up to the first part if second order were exact.", "Orbital moments are means over a site's atoms, projected on orthogonalised (Löwdin) atomic orbitals, in second variation, and positive where parallel to the atom's spin.", "The anisotropy field 2|K|/M would be 1.06 T, but no field, magnetic hardness or energy product is given as a value where μ₀M is under 0.2 T.", "The dipolar part is summed over the spin density of the run without spin–orbit coupling. It leaves out each atom's field on itself, taking an atom to be all the points that lie nearest to it.", "In its projected form, r²SCAN sees the spin density only along the direction that is being tested, so a tilt of the spins away from that direction has no exchange field.", "The finest k-mesh has 6,760 points. The directions' energies are summed on it by tetrahedra, which have no smearing but converge more slowly with the k-mesh. The density, the spin and orbital moments and the elements' shares have a Gaussian smearing of 0.1 eV. The PAW data and the cutoff, of 528 eV, are the defaults of the DFT code."]}, "run_times": {"this_property": ["r²SCAN single point (4 atoms, 845 k-points, spin-polarised): 11 s on 4 vCPUs (Intel Xeon).", "NumPy and SciPy, dipolar sum over the spin density: 1 s on 4 vCPUs (Intel Xeon).", "r²SCAN single point with force-theorem magnetic anisotropy, continued from the converged state (4 atoms, 845 k-points, 6,760-point k-mesh for the non-self-consistent bands, spin-polarised): 81 s on 4 vCPUs (Intel Xeon).", "Together these used 6.2 vCPU-minutes."]}}